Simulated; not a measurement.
{"series": "Crystals in I4/m with 1+4 Nb and 4 X in the primitive cell: Hall coefficients", "what_changes": "the element X, and at times its site or the structure's type", "about": "These values are gathered from the members' own records, and the series may have further members that aren't given here. A pair of members is compared in the methods that have both. The methods disagree on it if two put it in opposite orders, each by more than any stated margin, and it's otherwise too close to tell if one is within that margin. Signs are counted likewise. A percentage is null where the mean size is within the margin. Agreement between methods doesn't show that they're right.", "quantities": [{"quantity": "the mean weak-field Hall coefficient at 295 K, for equal mean free paths, in 1e-10 m³/C", "methods_and_checks": ["Plane-wave PAW DFT, on perfect crystals at zero pressure, some of which may really be disordered, or stable only at another pressure or temperature. The main method is r²SCAN. Every method takes the main one's 0 K lattice. The transport is semiclassical, and the scattering isn't calculated: all states are assumed to have equal paths. The mean is a third of the Hall tensor's trace, and is negative for electrons. Our Hall coefficients missed their lab check, which was fixed beforehand for equal paths. In 15 nonmagnetic compounds at room temperature, two of them silicides and none an aluminide, the main method's differed from the measured ones by a median 59%, with one sign wrong, and 5 of 14 elements' signs were wrong too. For equal times the compounds' differed by 57%, with no sign wrong. With the phonons' own scattering they differed by 39%, with no sign wrong, in the 14 that gave a value. Most of the measurements are of films or were read off figures, and three doubtful ones were left out. Other studies of three of our worst misses, which we looked for only afterwards, differ from those used by up to tenfold and lie nearer to ours, so these figures may overstate our errors up to twofold."], "members": [{"member": "Nb5Se4 (I4/m)", "note": "In HSE06 the program warned of a possible lower state, with a gap or unpaired spins, though true metals can get that warning too. None was searched for.", "r²SCAN": -3.1, "PBEsol": -2.38, "LAK": -3.21, "HSE06": -2.1, "r²SCAN with spin–orbit coupling": -3.13}, {"member": "Nb5Sb4 (I4/m)", "r²SCAN": -5.51, "PBEsol": -4.67, "LAK": -5.55, "HSE06": -6.3, "r²SCAN with spin–orbit coupling": -5.82}, {"member": "Nb5Te4 (I4/m)", "note": "In HSE06 the program warned of a possible lower state, with a gap or unpaired spins, though true metals can get that warning too. None was searched for. The mean Hall coefficient's sign depends on the scattering: r²SCAN's for equal paths is the opposite of that for equal times, and so may be wrong. In r²SCAN its bands' parts of the mean Hall coefficient for equal paths nearly cancel, so unequal scattering could change even its sign. In r²SCAN with spin–orbit coupling the Hall tensor's terms change sharply with energy, which our row of energies may not resolve, so at 295 K it may be 10% off or more.", "r²SCAN": 0.592, "PBEsol": 0.793, "LAK": 0.088, "HSE06": 0.242, "r²SCAN with spin–orbit coupling": 0.535}], "agreement": {"margin": 0.05, "all methods": {"on_each_member's_sign": {"agree": 3, "disagree": 0}, "on_each_pair's_order": {"agree": 3, "disagree": 0}}, "PBEsol against r²SCAN": {"on_each_member's_sign": {"agree": 3, "disagree": 0}, "on_each_pair's_order": {"agree": 3, "disagree": 0}, "mean_difference": 0.587, "mean_absolute_difference_as_percent_of_the_mean_size": 19.1, "mean_absolute_difference_in_changes_between_members_as_percent_of_their_mean_size": 10.5}, "LAK against r²SCAN": {"on_each_member's_sign": {"agree": 3, "disagree": 0}, "on_each_pair's_order": {"agree": 3, "disagree": 0}, "mean_difference": -0.218, "mean_absolute_difference_as_percent_of_the_mean_size": 7.1, "mean_absolute_difference_in_changes_between_members_as_percent_of_their_mean_size": 7.6}, "HSE06 against r²SCAN": {"on_each_member's_sign": {"agree": 3, "disagree": 0}, "on_each_pair's_order": {"agree": 3, "disagree": 0}, "mean_difference": -0.0467, "mean_absolute_difference_as_percent_of_the_mean_size": 23.3, "mean_absolute_difference_in_changes_between_members_as_percent_of_their_mean_size": 29.3}, "r²SCAN with spin–orbit coupling against r²SCAN": {"on_each_member's_sign": {"agree": 3, "disagree": 0}, "on_each_pair's_order": {"agree": 3, "disagree": 0}, "mean_difference": -0.132, "mean_absolute_difference_as_percent_of_the_mean_size": 4.3, "mean_absolute_difference_in_changes_between_members_as_percent_of_their_mean_size": 4.6}}}, {"quantity": "the mean weak-field Hall coefficient at 295 K, for equal relaxation times, in 1e-10 m³/C", "methods_and_checks": ["Plane-wave PAW DFT, on perfect crystals at zero pressure, some of which may really be disordered, or stable only at another pressure or temperature. The main method is r²SCAN. Every method takes the main one's 0 K lattice. The transport is semiclassical, and the scattering isn't calculated: all states are assumed to have equal times. The mean is a third of the Hall tensor's trace, and is negative for electrons. Our Hall coefficients missed their lab check, which was fixed beforehand for equal paths. In 15 nonmagnetic compounds at room temperature, two of them silicides and none an aluminide, the main method's differed from the measured ones by a median 59%, with one sign wrong, and 5 of 14 elements' signs were wrong too. For equal times the compounds' differed by 57%, with no sign wrong. With the phonons' own scattering they differed by 39%, with no sign wrong, in the 14 that gave a value. Most of the measurements are of films or were read off figures, and three doubtful ones were left out. Other studies of three of our worst misses, which we looked for only afterwards, differ from those used by up to tenfold and lie nearer to ours, so these figures may overstate our errors up to twofold."], "members": [{"member": "Nb5Se4 (I4/m)", "note": "In HSE06 the program warned of a possible lower state, with a gap or unpaired spins, though true metals can get that warning too. None was searched for.", "r²SCAN": -3.51, "PBEsol": -4.29, "LAK": -3.06, "HSE06": -2.23, "r²SCAN with spin–orbit coupling": -3.45}, {"member": "Nb5Sb4 (I4/m)", "r²SCAN": -5.68, "PBEsol": -5.36, "LAK": -5.82, "HSE06": -6.36, "r²SCAN with spin–orbit coupling": -7.39}, {"member": "Nb5Te4 (I4/m)", "note": "In HSE06 the program warned of a possible lower state, with a gap or unpaired spins, though true metals can get that warning too. None was searched for. The mean Hall coefficient's sign depends on the scattering: r²SCAN's for equal paths is the opposite of that for equal times, and so may be wrong. In r²SCAN its bands' parts of the mean Hall coefficient for equal paths nearly cancel, so unequal scattering could change even its sign. In r²SCAN with spin–orbit coupling the Hall tensor's terms change sharply with energy, which our row of energies may not resolve, so at 295 K it may be 10% off or more.", "r²SCAN": -2.95, "PBEsol": -3.36, "LAK": -3.02, "HSE06": -2.62, "r²SCAN with spin–orbit coupling": -2.52}], "agreement": {"margin": 0.05, "all methods": {"on_each_member's_sign": {"agree": 3, "disagree": 0}, "on_each_pair's_order": {"agree": 2, "disagree": 1}}, "PBEsol against r²SCAN": {"on_each_member's_sign": {"agree": 3, "disagree": 0}, "on_each_pair's_order": {"agree": 3, "disagree": 0}, "mean_difference": -0.29, "mean_absolute_difference_as_percent_of_the_mean_size": 12.4, "mean_absolute_difference_in_changes_between_members_as_percent_of_their_mean_size": 40.3}, "LAK against r²SCAN": {"on_each_member's_sign": {"agree": 3, "disagree": 0}, "on_each_pair's_order": {"agree": 2, "disagree": 0, "too_close_to_tell": 1}, "mean_difference": 0.08, "mean_absolute_difference_as_percent_of_the_mean_size": 5.4, "mean_absolute_difference_in_changes_between_members_as_percent_of_their_mean_size": 21.6}, "HSE06 against r²SCAN": {"on_each_member's_sign": {"agree": 3, "disagree": 0}, "on_each_pair's_order": {"agree": 2, "disagree": 1}, "mean_difference": 0.31, "mean_absolute_difference_as_percent_of_the_mean_size": 18.9, "mean_absolute_difference_in_changes_between_members_as_percent_of_their_mean_size": 71.8}, "r²SCAN with spin–orbit coupling against r²SCAN": {"on_each_member's_sign": {"agree": 3, "disagree": 0}, "on_each_pair's_order": {"agree": 3, "disagree": 0}, "mean_difference": -0.407, "mean_absolute_difference_as_percent_of_the_mean_size": 18.1, "mean_absolute_difference_in_changes_between_members_as_percent_of_their_mean_size": 78.4}}}, {"quantity": "the transverse magnetoresistance at 295 K, in 10 T and for a path of 10 nm, in %", "methods_and_checks": ["Plane-wave PAW DFT, on perfect crystals at zero pressure, some of which may really be disordered, or stable only at another pressure or temperature. The main method is r²SCAN. Every method takes the main one's 0 K lattice. The transport is semiclassical, and the scattering isn't calculated: all states are assumed to have equal paths. It's a mean over three axes at right angles, and has no lab check."], "members": [{"member": "Nb5Se4 (I4/m)", "note": "In HSE06 the program warned of a possible lower state, with a gap or unpaired spins, though true metals can get that warning too. None was searched for.", "r²SCAN": 3.3, "PBEsol": 3.4, "LAK": 3.2, "HSE06": 2.6, "r²SCAN with spin–orbit coupling": 3.0}, {"member": "Nb5Sb4 (I4/m)", "r²SCAN": 3.6, "PBEsol": 3.3, "LAK": 3.7, "HSE06": 3.7, "r²SCAN with spin–orbit coupling": 3.2}, {"member": "Nb5Te4 (I4/m)", "note": "In HSE06 the program warned of a possible lower state, with a gap or unpaired spins, though true metals can get that warning too. None was searched for.", "r²SCAN": 1.9, "PBEsol": 2.2, "LAK": 1.7, "HSE06": 1.5, "r²SCAN with spin–orbit coupling": 1.8}], "agreement": {"margin": 0.01, "all methods": {"on_each_member's_sign": {"agree": 3, "disagree": 0}, "on_each_pair's_order": {"agree": 2, "disagree": 1}}, "PBEsol against r²SCAN": {"on_each_member's_sign": {"agree": 3, "disagree": 0}, "on_each_pair's_order": {"agree": 2, "disagree": 1}, "mean_difference": 0.0333, "mean_absolute_difference_as_percent_of_the_mean_size": 8.0, "mean_absolute_difference_in_changes_between_members_as_percent_of_their_mean_size": 35.3}, "LAK against r²SCAN": {"on_each_member's_sign": {"agree": 3, "disagree": 0}, "on_each_pair's_order": {"agree": 3, "disagree": 0}, "mean_difference": -0.0667, "mean_absolute_difference_as_percent_of_the_mean_size": 4.5, "mean_absolute_difference_in_changes_between_members_as_percent_of_their_mean_size": 17.6}, "HSE06 against r²SCAN": {"on_each_member's_sign": {"agree": 3, "disagree": 0}, "on_each_pair's_order": {"agree": 3, "disagree": 0}, "mean_difference": -0.333, "mean_absolute_difference_as_percent_of_the_mean_size": 13.6, "mean_absolute_difference_in_changes_between_members_as_percent_of_their_mean_size": 47.1}, "r²SCAN with spin–orbit coupling against r²SCAN": {"on_each_member's_sign": {"agree": 3, "disagree": 0}, "on_each_pair's_order": {"agree": 3, "disagree": 0}, "mean_difference": -0.267, "mean_absolute_difference_as_percent_of_the_mean_size": 9.1, "mean_absolute_difference_in_changes_between_members_as_percent_of_their_mean_size": 17.6}}}]}